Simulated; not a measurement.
{"formula": "NaIn2PaBr8", "space_group": "P2/m", "property": "Bader charges", "method": {"name": "r²SCAN+rVV10, with Bader's analysis of the density", "program": "our DFT code", "known_error": "In our tests on over 100 crystals, our DFT code's and VASP's mean charges of an element differed by 0.01 e in the median, and by about 0.3 e at most, in perchlorates, where our DFT code's match a calculation with all the electrons."}, "notes": ["Sites are numbered by element in the order of the structure's list, and are given only where an element's atoms differ by 0.05 e or more.", "A Bader charge is not an oxidation state: in a salt it's usually smaller, and in an alloy it also counts how the atoms share the space.", "Our own script averages the atoms' charges, and gives any maximum of the density on a bond between two like atoms of a non-metal or metalloid to those atoms.", "The values leave out spin–orbit coupling.", "The remaining notes are on the crystal's structure and ground state.", "Few compounds of Pa have been made, so a missing competing phase is likelier than usual.", "Where empty 5f levels set the gap, that in r²SCAN+rVV10 can be far narrower than a hybrid functional's, and we haven't tested it against measurement.", "With spin–orbit coupling a gap in r²SCAN+rVV10 is usually too narrow, so it needn't be nearer the real one than the gap without."], "structure": {"cell": {"a": 6.828, "b": 8.527, "c": 7.433, "beta": 90.65}, "sites": [["Na", "1a", 0, 0, 0], ["In", "2l", 0.5, 0.2409, 0.5], ["Pa", "1b", 0, 0.5, 0], ["Br", "2m", 0.2547, 0, 0.3294], ["Br", "2n", 0.1823, 0.5, 0.3207], ["Br", "4o", 0.2478, 0.2711, 0.8793]], "relaxed_in": "r²SCAN+rVV10", "starting_structure": "a calculated one from the Alexandria database"}, "values": {"mean_charges_e": {"Na": 0.88, "In": 0.76, "Pa": 2.4, "Br": -0.6}, "charges_of_unlike_sites_e": {"Br1": -0.7, "Br2": -0.53, "Br3": -0.59}, "mean_basin_volumes_Å3": {"Na": 10.2, "In": 30.6, "Pa": 19.1, "Br": 41.5}}, "ground_state": {"method": "r²SCAN+rVV10", "program": "our DFT code", "energy_above_hull_meV_per_atom": 83, "magnetic_order": "none"}, "notes_on_the_results": {"notes": ["The basins leave out 2% of the cell, where the density is under 0.001 electrons per bohr³."]}, "run_times": {"this_property": ["Our DFT code, r²SCAN+rVV10 single point with Bader charges (12 atoms, 90 k-points): 24 s on 16 vCPUs (Intel Xeon)."]}}